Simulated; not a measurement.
{"formula": "Ba2AgUS5", "space_group": "Cmc2_1", "property": "relaxed structure and formation energy", "method": {"name": "r²SCAN+rVV10", "program": "dft", "known_error": "On compounds of Pa to Cm in our tests, with or without rVV10, it missed over 50 measured formation enthalpies by 0.07 to 0.08 eV per atom and 147 volumes by 2.2% on average. Its competing phases and elements may have used any of our builds. Put on one zero, their energies agreed within 0.13 meV per atom in nine of ten, but about one magnetic run in fifty ended in another state."}, "notes": ["A learned potential took the relaxation's first steps, and DFT finished it. No distortion of lower symmetry was looked for, except any that an order of spins or orbitals brings, so the crystal may be unstable against one.", "The values with spin–orbit coupling rest on a further run, with no atom moved and the spins started along c. All the others leave it out. With Pa to Cm we haven't tested the coupling's effect on the formation energy against measurement, and it can differ much between functionals and between programs.", "The hull is built from a list of measured and predicted phases of these elements, in the same method. Most of those were relaxed by a learned potential and then loosely by DFT, which in a few left the potential's cell as it was.", "In our tests the cohesive energies of 22 transition metals missed by 0.4 eV per atom on average, and a compound carries its elements' errors in proportion.", "In our tests the cohesive energies of Th to Cm missed by up to 1 eV per atom.", "A label such as Ba1 counts that element's sites, in the structure's order.", "Our list of phases has no other structure of this formula, so none was compared.", "A partly filled 5f shell has several states in r²SCAN, and a calculation can end in one that is up to 0.1 eV per atom above the lowest, with another gap and another ranking of the magnetic orders.", "The moments on uranium are the spins alone, without the orbital moment, which opposes the spin and is usually as large or larger. The real moments on uranium, and their order, may be quite different, or they may vanish.", "Uranium has no stable isotope, so this crystal is radioactive.", "Its gap is called direct or indirect in the zone of the magnetic cell, which is twice as large as the crystal's primitive cell and folds its bands. r²SCAN puts the filled 5f levels of uranium too high and the empty ones too low, so the real gap may be much wider than r²SCAN's.", "With spin–orbit coupling a gap in r²SCAN+rVV10 is usually too narrow, so it needn't be nearer the real one than the gap without.", "r²SCAN+rVV10 can choose the wrong magnetic order, or give one to a crystal that really has none."], "caution": "Some of these results are doubtful; see the notes after them.", "values": {"formation_energy_eV_per_atom": -1.776, "energy_above_hull_meV_per_atom": 23, "cohesive_energy_eV_per_atom": 5.0, "band_gap_eV": 0.5, "gap_is_direct": false, "least_direct_gap_eV": 0.56, "density_g_per_cm3": 5.5, "volume_Å3_per_atom": 26.19, "magnetic_order": "antiferromagnetic", "kind_of_order_is_decided_in_this_method": true, "net_moment_μB_per_formula_unit": 0.0, "formation_energy_with_spin_orbit_eV_per_atom": -1.785, "band_gap_with_spin_orbit_eV": 0.36, "dimensions_of_bonding": 3, "is_polar": true, "nearest_neighbours_Å": {"Ag–S": 2.45, "U–S": 2.53, "Ba–S": 3.02}, "neighbours": {"Ag": "4 S (1 at 2.45, 2 at 2.51 and 1 at 2.68 Å) and 2 U at 3.48 Å [AgS₄, with angles of 97, 98, 112 and 122°]", "Ba1": "8 S at 3.02 to 3.49 Å", "Ba2": "8 S at 3.03 to 3.59 Å", "U": "6 S at 2.53 to 2.72 Å and 2 Ag at 3.48 Å [US₆ octahedron, angles 80 to 101°]", "S1": "1 Ag at 2.45 Å and 4 Ba (2 at 3.02 and 2 at 3.03 Å)", "S2": "1 U at 2.57 Å and 4 Ba (2 at 3.23 and 2 at 3.24 Å)", "S3": "1 Ag at 2.68 Å, 2 U at 2.72 Å and 3 Ba (1 at 3.29 and 2 at 3.59 Å)", "S4": "2 U at 2.71 Å (101° apart) and 3 Ba (1 at 3.25 and 2 at 3.37 Å)", "S5": "2 Ag at 2.51 Å, 1 U at 2.53 Å and 2 Ba at 3.49 and 3.51 Å"}, "shortest_distances_of_other_pairs_Å": {"Ag–Ba": 3.93}, "lowest_mixture_of_other_formulas": [{"formula": "Ba3AgUS6", "space_group": "R-3c", "share_of_atoms": 0.717, "formation_energy_eV_per_atom": -1.947, "structure_is_from": "the Materials Project"}, {"formula": "BaU2S5", "space_group": "P2_1/c", "share_of_atoms": 0.184, "formation_energy_eV_per_atom": -2.038, "structure_is_from": "the Materials Project"}, {"formula": "BaAg8S5", "space_group": "P2_1/m", "share_of_atoms": 0.054, "formation_energy_eV_per_atom": -0.47, "structure_is_from": "the Materials Project"}, {"formula": "AgS2", "space_group": "Pa-3", "share_of_atoms": 0.046, "formation_energy_eV_per_atom": -0.093, "structure_is_by_analogy": true}], "energy_above_that_mixture_meV_per_atom": 23}, "structure": {"cell": {"a": 4.165, "b": 17.827, "c": 12.699}, "sites": [["Ag", "4a", 0, 0.0567, 0], ["Ba", "4a", 0, 0.379, 0.1271], ["Ba", "4a", 0, 0.3932, 0.7533], ["U", "4a", 0, 0.2962, 0.426], ["S", "4a", 0, 0.0031, 0.6739], ["S", "4a", 0, 0.1524, 0.4369], ["S", "4a", 0, 0.1998, 0.064], ["S", "4a", 0, 0.2131, 0.7903], ["S", "4a", 0, 0.4357, 0.3898]], "relaxed_in": "r²SCAN+rVV10", "before_relaxation": {"source": "a calculated one from the Alexandria database", "space_group": "Cmc2_1", "cell": {"a": 4.178, "b": 18.174, "c": 12.912}, "sites": [["Ag", "4a", 0, 0.0625, 0], ["Ba", "4a", 0, 0.3789, 0.1262], ["Ba", "4a", 0, 0.3933, 0.7516], ["U", "4a", 0, 0.2939, 0.4231], ["S", "4a", 0, 0.002, 0.6688], ["S", "4a", 0, 0.1523, 0.4346], ["S", "4a", 0, 0.2024, 0.0588], ["S", "4a", 0, 0.2148, 0.7892], ["S", "4a", 0, 0.4311, 0.388]]}}, "notes_on_the_results": {"notes": ["Through its 4 S, Ag shares edges with 2 Ba and 2 U, and corners with 2 Ag (Ag–S–Ag 112°) and 7 Ba. Through its 8 S, Ba1 shares faces with 3 Ba and 1 U, edges with 3 Ba and 2 U, and corners with 5 Ag, 4 Ba and 2 U. Through its 8 S, Ba2 shares faces with 3 Ba, edges with 2 Ag, 3 Ba and 3 U, and corners with 2 Ag, 4 Ba and 3 U. Through its 6 S, U shares a face with 1 Ba, edges with 2 Ag, 5 Ba and 2 U, and corners with 5 Ba.", "The formation energy is relative to fcc Ag, bcc Ba, α-U and orthorhombic S₈.", "Spin–orbit coupling changes the gap by at most a third, and on average narrows the direct gaps by under a third of the least one, so the bands are taken not to be inverted by it. Its band edges weren't searched for again with spin–orbit coupling, so its gap with that may be too wide."]}, "run_times": {"relaxation_and_ground_state": ["The learned potential PET-OMat, first guess at the structure, which DFT may not use (18 atoms): 11 s on 4 vCPUs (AMD EPYC).", "r²SCAN+rVV10 single point (18 atoms, 20 k-points, spin-polarised): 3.8 min on 4 vCPUs (Intel Xeon).", "r²SCAN+rVV10 single point, 5 runs (spin-polarised, light settings): from 1.9 min to 6.2 min (both of those: 36 atoms, 40 k-points) on 16 vCPUs (Intel Xeon), summing to 19 min.", "r²SCAN+rVV10 relaxation (18 atoms, 81 k-points, spin-polarised, 9 steps): 7.1 min on 16 vCPUs (Intel Xeon).", "r²SCAN+rVV10 single point, 9 runs: from 15 s (18 atoms, 80 k-points, spin-polarised, light settings) to 2.3 min (36 atoms, 72 k-points, spin-polarised) on 16 vCPUs, summing to 9.0 min.", "r²SCAN+rVV10 single point with band energies, 4 runs (36 atoms, spin-polarised): from 49 s (12 k-points, bands at 14 k-points) to 4.6 min (72 k-points, bands at 34 k-points) on 16 vCPUs (Intel Xeon), summing to 13 min.", "r²SCAN+rVV10+SOC single point with band energies (36 atoms, 12 k-points, bands at 14 k-points): 2.1 min on 16 vCPUs (Intel Xeon).", "Together these used 14 vCPU-hours."]}}